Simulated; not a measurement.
{"formula": "MgHfRhIr", "space_group": "F-43m", "property": "surface energy and work function", "of": {"face": "(1 0 0)", "terminations": ["RhIr, with MgHf at 1.59 Å beneath it as cut", "MgHf, with RhIr at 1.59 Å beneath it as cut"]}, "method": {"name": "r²SCAN on a slab", "program": "dft", "known_error": "In our r²SCAN tests, work functions were 0.2 eV too low on average and up to 0.7 (37 faces of 16 crystals), and five elements' mean surface energies within 21% of measurement; compounds' are untested."}, "notes": ["The surface stress is rough: in our test on one face of a metal, it went from 0.8 to 1.9 N/m with the mesh and the thickness.", "The cut breaks 10.0 Hf–Ir (2.75 Å), 10.0 Hf–Rh (2.75 Å), 10.0 Mg–Hf (3.17 Å), 10.0 Mg–Ir (2.75 Å), 10.0 Mg–Rh (2.75 Å) and 10.0 Rh–Ir (3.17 Å) bonds per nm², for the two new faces together.", "The slab's two sides differ, so its energy and stress are their means, and any pair of numbers is in the order of the terminations.", "The slab is bare and stoichiometric. A learned potential (PET-OMat) chose its cut and starting positions, from which r²SCAN relaxed it, with its middle held. A reconstruction may have been missed, and no other thickness was tried.", "The values leave out spin–orbit coupling."], "values": {"mean_surface_energy_J_per_m2": 2.72, "work_function_eV": [4.3, 3.79], "mean_tensile_surface_stress_averaged_over_directions_N_per_m": 1.3, "outer_atoms_move_out_from_slab_middle_A": [{"Rh": -0.21, "Ir": -0.23}, {"Mg": 0.1, "Hf": -0.11}]}, "structure": {"cell": {"a": 6.34}, "sites": [["Mg", "4a", 0, 0, 0], ["Hf", "4b", 0.5, 0.5, 0.5], ["Rh", "4c", 0.25, 0.25, 0.25], ["Ir", "4d", 0.75, 0.75, 0.75]], "relaxed_in": "r²SCAN", "starting_structure": "a calculated one from the Open Quantum Materials Database", "slab": {"atoms": 20, "thickness_A": 15.8, "surface_cell": {"a": 4.48, "b": 4.48, "gamma": 90.0}}}, "ground_state": {"method": "r²SCAN", "program": "dft", "energy_above_hull_meV_per_atom": 0, "magnetic_order": "none"}, "notes_on_the_results": {"notes": ["Another cut of this face gives 2.51 J/m².", "Another cut of this face gives 2.68 J/m²."]}, "run_times": {"this_property": ["The learned potential PET-OMat, first guess at the structure, which DFT may not use (4 atoms): 7 s on 4 vCPUs (Intel Xeon).", "The learned potential PET-OMat, screening and relaxations of candidate slabs, 3 runs (at most 112 atoms): from 20 s (1 face) to 76 s (8 faces) on 16 vCPUs, summing to 2.0 min.", "r²SCAN relaxation in a fixed cell, 6 runs (cell with vacuum): from 16 s (16 atoms, 81 k-points, 4 steps) to 97 s (32 atoms, 45 k-points, 6 steps) on 16 vCPUs (AMD EPYC), summing to 5.8 min.", "r²SCAN single point, 7 runs: from 12 s (16 atoms, 169 k-points, cell with vacuum) to 90 s (32 atoms, 91 k-points, cell with vacuum) on 16 vCPUs (AMD EPYC), summing to 7.1 min.", "r²SCAN single point, 4 runs: from 33 s (4 atoms, 3,042 k-points) to 1.7 min (8 atoms, 1,701 k-points) on 4 vCPUs (AMD EPYC), summing to 4.0 min.", "Together these used 4.2 vCPU-hours.", "These runs were for 6 cuts of its faces together."]}}